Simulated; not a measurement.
{"formula": "K3LiMo2O8", "space_group": "P-3m1", "property": "spin–orbit splittings at the band edges", "method": {"name": "r²SCAN with spin–orbit coupling", "program": "dft", "known_error": "In our tests on 11 semiconductors with no atom heavier than tellurium, r²SCAN's split-off energies were typically 5% under the measured ones (in Carrier and Wei, arXiv:cond-mat/0403409), while its gaps are usually too narrow, and its spin splittings have had only one test against measurement (Sakano et al., arXiv:1205.3005)."}, "notes": ["The bands, and so the gap, were made self-consistent with spin–orbit coupling, with no atom moved.", "The crystal has an inversion, which with time reversal keeps every level twofold, so no band's spins are split.", "Coordinates of k are in the reciprocal axes of the conventional cell.", "The remaining notes are on the crystal's structure and ground state.", "In a wide-gap oxide of Ti, V, Nb, Ta, Mo or W, the gap in r²SCAN is typically 0 to 15% below the measured edge of absorption, by our tests."], "structure": {"cell": {"a": 5.85, "c": 7.508}, "sites": [["K", "1a", 0, 0, 0], ["K", "2d", "1/3", "2/3", 0.3473], ["Li", "1b", 0, 0, 0.5], ["Mo", "2d", "1/3", "2/3", 0.7754], ["O", "2d", "1/3", "2/3", 0.0095], ["O", "6i", 0.1708, 0.8292, 0.6877]], "relaxed_in": "r²SCAN", "starting_structure": "a calculated one from the Alexandria database"}, "values": {"r²SCAN_gap_without_the_coupling_eV": 4.87, "r²SCAN_gap_with_the_coupling_eV": 4.86, "valence_top_at": "Γ", "conduction_bottom_at": "near k = (0.37, 0, 0.25)", "valence_spin_splitting_meV": 0, "valence_spin_splitting_coefficient_α_eV_Å": 0, "conduction_spin_splitting_meV": 0, "conduction_spin_splitting_coefficient_α_eV_Å": 0}, "ground_state": {"method": "r²SCAN", "program": "dft", "energy_above_hull_meV_per_atom": 26, "magnetic_order": "none"}, "notes_on_the_results": {"notes": ["Without the coupling, neither edge is a threefold level that lies clear of the other bands, so no split-off energy is given."]}, "run_times": {"this_property": ["r²SCAN+SOC single point with band energies (14 atoms, 48 k-points, with a search for the band edges over many further k-points): 10 s on 16 vCPUs (Intel Xeon)."]}}